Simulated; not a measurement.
{"formula": "RbKOsCl6", "space_group": "P312", "property": "electric field gradients and quadrupole couplings", "method": {"name": "r²SCAN+rVV10", "program": "dft", "known_error": "These runs use the DFT code's usual PAW data, as the ground state did."}, "notes": ["The gradients are for atoms at rest. Vzz is the tensor's principal value of largest size. A coupling is the size of eQVzz/h, for the isotope's tabulated quadrupole moment Q (Stone, IAEA, INDC(NDS)-0833, 2021).", "Spin–orbit coupling is left out, which can move the gradients at and beside Os. In our tests it moved some heavy elements' by next to nothing, and Bi's in Bi₂Se₃ by over half.", "We haven't compared a gradient at Os with measurement, so the known error doesn't cover it.", "The gradients are those of the magnetic state, whose order, uneven filling of the orbitals or slight distortion can give a site a gradient or an asymmetry that the structure's symmetry forbids. Where it makes a site's atoms differ, the largest is given. An NQR line leaves out the hyperfine field of that order, which would split it.", "The gradient at Os depends on how its open d shell is filled, which spin–orbit coupling, left out here, can change. In our tests on four salts of Fe with nearly degenerate d orbitals, the splittings were mostly 1.6 to 3 times too large.", "The remaining notes are on the crystal's structure and ground state.", "Without a U, the gap in r²SCAN+rVV10 of a compound with moments on an open d shell can be several times too narrow.", "The magnetic orders were compared without spin–orbit coupling, which is strong on Os, and can change which is lowest.", "r²SCAN+rVV10 can choose the wrong magnetic order, or give one to a crystal that really has none."], "caution": "Some of these results are doubtful; see the notes after them.", "structure": {"cell": {"a": 7.312, "c": 6.215}, "sites": [["Rb", "1a", 0, 0, 0], ["K", "1d", "1/3", "2/3", 0.5], ["Os", "1f", "2/3", "1/3", 0.5], ["Cl", "6l", 0.407, 0.0726, 0.7197]], "relaxed_in": "r²SCAN+rVV10", "starting_structure": "a calculated one from the Alexandria database"}, "values": {"sites": {"Rb": {"Vzz_1e21_V_per_m2": -0.49, "asymmetry": 0.53, "isotope": "87Rb", "quadrupole_coupling_size_MHz": 1.57, "highest_NQR_line_MHz": 0.822}, "K": {"Vzz_1e21_V_per_m2": 1.64, "asymmetry": 0.21, "isotope": "39K", "quadrupole_coupling_size_MHz": 2.39, "highest_NQR_line_MHz": 1.21}, "Os": {"Vzz_1e21_V_per_m2": -35.7, "asymmetry": 0.89, "Vzz_axis": "at 63° to its shortest bond (to Cl)", "isotope": "189Os", "quadrupole_coupling_size_MHz": 742, "highest_NQR_line_MHz": 417}, "Cl": {"Vzz_1e21_V_per_m2": 18.6, "asymmetry": 0.23, "isotope": "35Cl", "quadrupole_coupling_size_MHz": 36.8, "highest_NQR_line_MHz": 18.6}}}, "ground_state": {"method": "r²SCAN+rVV10", "program": "dft", "energy_above_hull_meV_per_atom": 114, "magnetic_order": "antiferromagnetic"}, "notes_on_the_results": {"notes": ["By Löwdin's projections in the DFT code, Os's d orbitals hold 6.33 electrons, and dxy + dx²−y² − (dxz + dyz)/2 − dz² is −0.54, with z along the axis of Vzz. These counts move charge from anions to cations, so they compare only between sites with like neighbours, and to about 0.03 electron. A positive imbalance makes Vzz more positive, but uneven p orbitals, which aren't counted, often outweigh it.", "Where the asymmetry is near 1, Vzz's sign and axis say little.", "The remaining notes are on the crystal's structure and ground state.", "In its magnetic order, a distortion strains the crystal by up to 1.4% and shifts atoms by up to 0.10 Å, which is averaged out in the structure that is given.", "By the formula's charges, its Os has four 5d electrons, and in an octahedron spin–orbit coupling usually leaves such an ion with no moment (J = 0). So the real crystal may well have no moments on Os, and no order of them. In our tests K₂OsBr₆ and Ba₂YIrO₆ kept their moments even with the coupling, though both are really non-magnetic (Warzanowski et al., doi:10.1103/PhysRevB.108.125120, 2023; and Hammerath et al., arXiv:1707.06027, 2017)."]}, "run_times": {"this_property": ["r²SCAN+rVV10 single point with electric field gradients (18 atoms, 75 k-points, spin-polarised): 1.9 min on 4 vCPUs (Intel Xeon).", "r²SCAN+rVV10 single point (18 atoms, 75 k-points, spin-polarised): 65 s on 16 vCPUs (Intel Xeon).", "Together these used 25 vCPU-minutes."]}}